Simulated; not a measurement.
{"formula": "TiNiSn", "space_group": "F-43m", "property": "Seebeck coefficient against doping and temperature", "of": {"carriers": "holes"}, "method": {"name": "Boltzmann equation at a constant relaxation time, on r²SCAN's bands with spin–orbit coupling", "program": "The DFT code and BoltzTraP2 26.3.1", "known_error": "In our tests on 18 doped crystals with gaps under 1 eV in r²SCAN, it missed 76 measured coefficients by 24 μV/K in the median, and nine in ten by under 100."}, "notes": ["BoltzTraP2 interpolated the bands from 162 k-points that symmetry leaves distinct, and misses further points near the edges by about 2 meV.", "In an intermetallic compound of a transition metal, HSE06 can make the gap far too wide.", "The undoped values hang on the gap, and the coefficient above all on the assumption that electrons and holes have the same relaxation time. At 300 K they hold only for a perfect crystal, since a real one's defects can outnumber so few carriers. At 300 K the coefficient can be tens of μV/K off, since the sums count no state over 18 kT from the Fermi level.", "Each mass is that of one parabolic band with as many holes and the same conductivity or Seebeck coefficient. Those are of the holes alone, and count the undoped crystal's own among them.", "While one sign of carrier conducts, the coefficient depends on how the relaxation time changes with energy, and not on its length. The second set of values has scattering in proportion to the density of states, which in doped crystals missed measurements by more, nearly always falling short, and sometimes had the wrong sign.", "Doping only moves the Fermi level in the static crystal's bands, which is crude at 10²¹ per cm³. Phonon drag and polarons are left out, and whether the crystal can be so doped or so heated isn't calculated.", "The remaining notes are on the crystal's structure and ground state.", "In an intermetallic compound, boride, carbide or silicide of a transition metal, the gap in r²SCAN can be too wide as well as too narrow."], "caution": "Some of these results are doubtful; see the notes after them.", "structure": {"cell": {"a": 5.905}, "sites": [["Ti", "4a", 0, 0, 0], ["Ni", "4c", 0.25, 0.25, 0.25], ["Sn", "4b", 0.5, 0.5, 0.5]], "relaxed_in": "r²SCAN", "starting_structure": "a calculated one from the Materials Project"}, "values": {"net_doping_per_cm3": [1e+18, 1e+19, 1e+20, 1e+21], "seebeck_coefficient_microvolt_per_K": {"300 K": [674, 475, 279, 101], "600 K": [45, 481, 356, 167], "900 K": [-48, 40, 346, 213]}, "seebeck_coefficient_with_scattering_by_density_of_states_microvolt_per_K": {"300 K": [634, 437, 244, 78], "600 K": [-186, 376, 316, 130], "900 K": [-184, -123, 254, 164]}, "conductivity_over_relaxation_time_1e18_per_ohm_m_s": {"300 K": [0.02, 0.2, 2.0, 21], "600 K": [0.098, 0.22, 2.0, 20], "900 K": [0.99, 0.98, 2.1, 19]}, "undoped_seebeck_coefficient_microvolt_per_K": {"300 K": -215, "600 K": -95, "900 K": -58}, "undoped_seebeck_coefficient_with_scattering_by_density_of_states_microvolt_per_K": {"300 K": -591, "600 K": -288, "900 K": -191}, "undoped_conductivity_over_relaxation_time_1e18_per_ohm_m_s": {"300 K": 0.0002, "600 K": 0.1, "900 K": 0.99}, "undoped_carriers_of_each_sign_per_cm3": {"300 K": 3900000000000000.0, "600 K": 2e+18, "900 K": 2.1e+19}, "fermi_level_below_the_valence_band_top_eV": {"300 K": [-0.14, -0.08, -0.01, 0.09], "600 K": [-0.28, -0.2, -0.08, 0.07], "900 K": [-0.3, -0.28, -0.17, 0.03]}, "conductivity_mass_in_electron_masses": {"300 K": [1.4, 1.4, 1.4, 1.4], "600 K": [1.4, 1.4, 1.4, 1.4], "900 K": [1.5, 1.5, 1.5, 1.5]}, "seebeck_mass_in_electron_masses": {"300 K": [4.0, 4.0, 4.0, 3.6], "600 K": [3.7, 3.7, 3.7, 3.6], "900 K": [3.6, 3.6, 3.6, 3.6]}, "highest_power_factor_over_relaxation_time_1e10_W_per_m_K2_s": {"300 K": 23, "600 K": 56, "900 K": 86}, "doping_at_that_power_factor_per_cm3": {"300 K": 5e+20, "600 K": 1e+21, "900 K": 1e+21}, "seebeck_coefficient_at_that_power_factor_microvolt_per_K": {"300 K": 149, "600 K": 167, "900 K": 213}, "gap_of_these_bands_eV": 0.54}, "ground_state": {"method": "r²SCAN", "program": "dft", "energy_above_hull_meV_per_atom": 0, "magnetic_order": "none"}, "notes_on_the_results": {"notes": ["The undoped crystal's own electrons and holes change the coefficient by 10 μV/K or more up to 10¹⁹ per cm³ at 600 K and up to 10²⁰ at 900 K, and the second set's often at heavier doping and lower temperature too. Those values, of which some even have their sign reversed, hang on the gap, and on giving electrons and holes the same relaxation time. HSE06 gives these bands a gap of 0.60 eV.", "The bands have a gap of 0.54 eV, against a gap of 0.54 eV without spin–orbit coupling.", "Within 0.3 eV of their top, the valence bands have maxima at Γ (one valley, shared by 2 bands) and at Γ (one valley, 0.03 eV lower).", "The highest power factor is sought among the dopings of 10¹⁷ to 10²¹ per cm³ that give the coefficient the carriers' own sign, and leave the Fermi level within 0.5 eV of the gap. At 600 and 900 K it is still rising at one of those limits.", "The remaining notes are on the crystal's structure and ground state.", "Learned potentials relaxed some other structures of this formula and put them higher, and DFT didn't calculate them, so one may still be lower."]}, "run_times": {"this_property": ["r²SCAN+SOC single point with band energies, 3 runs (3 atoms, 7×7×7 k-mesh): from 11 s (bands at 65 k-points) to 20 s (bands at 102 k-points) on 4 vCPUs, summing to 45 s.", "BoltzTraP2, band interpolation and Boltzmann transport (3 atoms, 10 bands, 162 irreducible k-points): 10 s on 4 vCPUs (AMD EPYC).", "BoltzTraP2, band interpolation and search for valleys (3 atoms, 10 bands, 162 irreducible k-points): 4 s on 4 vCPUs (AMD EPYC).", "Together these used 3.9 vCPU-minutes."]}}